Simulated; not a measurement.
{"material": "amorphous Ba₀.₈Zr₀.₂O₁.₂ on monolayer WSe₂", "family": "amorphous insulators on monolayer channels", "design": {"channel": "WSe2", "host": "Ba", "guest": "Zr", "share": 0.2, "nitrogen": 0}, "what": "one periodic stack of amorphous Ba₀.₈Zr₀.₂O₁.₂ and monolayer WSe₂, with two interfaces", "formula": "Ba40W12Zr10H8O64Se24", "method": "A stack is periodic, with one perfect trigonal prismatic sheet of 12 formula units between the two faces of a film of the insulator. The film was melted and quenched alone by the learned potential PET-MAD, with every mass set to 25 u, and four hydrogens on each face, which extra anions balance (two H₂O in an oxide). Restraints kept it within 21 Å, the anions apart, and each hydrogen on an anion near its face. That potential, with D3's dispersion, laid the sheet on the film and set the stack's height. Then r²SCAN+rVV10 relaxed its atoms for up to about eight steps at Γ, and r²SCAN at one other k-point lined up the sheet and the film's middle by the potentials at their atoms. The insulator's edges are medians over 6 cells of the glass alone, which PET-MAD quenched and r²SCAN relaxed. They are from PBE0 with 1/ε∞ of exact exchange, in one snapshot of PET-MAD's zero-point and 300 K vibrations. The sheet is cut from the 2H crystal, as r²SCAN+rVV10 relaxes that. Its edges are the free sheet's in HSE06, each moved as spin–orbit coupling moves r²SCAN's. The code is our DFT code, but for the crystal, the spin–orbit shifts and the glass's ε∞, which are VASP's.", "check_against_measurements": {"summary": "This method failed its check, against 20 barriers for holes by photoemission on MoS₂ and WS₂ of one or more layers. A change of insulator was 1.31 eV off (root mean square), where 0.5 was allowed and predicting no change gives 1.28. The values were 1.0 eV off, and the worst, one each of TiO₂ and ZnO, 2.5 eV. Three changes of channel on silica were 0.95 eV off, against 0.57. Six conduction edges by internal photoemission were from 0.4 eV too low to 1.4 eV too high. These figures are from before hydrogen was tethered to the anions in the melt. The channel's gap, which the barrier for electrons subtracts, is unchecked, as are the density, the permittivity and the bonds.", "properties": {}}, "caveats": ["The barriers rest on the dipoles of the film's faces, which the potential and the assumed amount of hydrogen set, and the standard errors leave that out. The potential feels no long-range field, and nothing keeps a film unpolarised. So a stack's barriers are for the film's middle, between faces whose own can differ by 2 eV. An insulator that is grown on a sheet may meet it quite differently, and its screening of the sheet's gap isn't included.", "A stack has a gap if r²SCAN gives it over 0.3 eV at its one k-point. The others are averaged in, and the mean is unsound if they are the majority.", "By our own rule, a cell is partly crystallised if its cations' strongest Bragg peak is over half a perfect crystal's. Glassy ones have 0.15 to 0.4 of it, and some lie between.", "The hybrid's gaps of these glasses can miss those of real films by about 2 eV either way. Silica's is 9.9 eV against a measured 8.9 (Afanas'ev and Stesmans, 2000).", "The quick quench leaves defects in some films, such as molecules of water, or silicon with under four anions."], "this_stack": {"electron_barrier_ev": 2.052, "hole_barrier_ev": 0.391, "r2scan_gap_at_one_k_point_ev": 1.025}, "mean_of_all_stacks": {"electron_barrier_ev": 2.661, "hole_barrier_ev": -0.219, "percent_with_a_gap": 62.5}, "partly_crystallised": false, "strongest_bragg_peak_of_the_cations": 0.357, "closest_pair_across_without_hydrogen": {"atoms": "Se–O", "angstrom": 2.78}, "hydrogens_on_no_anion": 0, "oxygens_with_two_or_more_hydrogens": 0, "quench_ps": 14.4, "structure_from_learned_potential": {"lattice_angstrom": [[11.424, 0.0, 0.0], [-5.712, 9.894, 0.0], [0.0, 0.0, 28.601]], "sites_fractional": [["W", 0.1524, 0.6904, 0.0498], ["Se", 0.821, 0.3579, 0.9921], ["Se", 0.8205, 0.358, 0.1079], ["W", 0.321, 0.026, 0.0496], ["Se", 0.9869, 0.6917, 0.9921], ["Se", 0.9872, 0.6907, 0.1085], ["W", 0.1536, 0.1905, 0.0503], ["Se", 0.8223, 0.8579, 0.9921], ["Se", 0.8215, 0.8586, 0.1085], ["W", 0.3199, 0.5232, 0.0503], ["Se", 0.9876, 0.1909, 0.9921], ["Se", 0.9864, 0.1905, 0.108], ["W", 0.4881, 0.8602, 0.0494], ["Se", 0.1547, 0.5237, 0.9922], ["Se", 0.1541, 0.525, 0.1084], ["W", 0.4875, 0.3571, 0.0503], ["Se", 0.1538, 0.0247, 0.9919], ["Se", 0.1543, 0.024, 0.1083], ["W", 0.6566, 0.6928, 0.0501], ["Se", 0.3206, 0.3569, 0.9924], ["Se", 0.3206, 0.3568, 0.1079], ["W", 0.8202, 0.0239, 0.05], ["Se", 0.4873, 0.6912, 0.9928], ["Se", 0.4884, 0.6925, 0.1071], ["W", 0.6534, 0.1906, 0.05], ["Se", 0.3195, 0.8576, 0.9916], ["Se", 0.3193, 0.8585, 0.1063], ["W", 0.8215, 0.5254, 0.05], ["Se", 0.4876, 0.1916, 0.9917], ["Se", 0.4875, 0.1909, 0.1083], ["W", 0.9875, 0.8575, 0.0504], ["Se", 0.6537, 0.5243, 0.9921], ["Se", 0.6547, 0.5255, 0.1079], ["W", 0.9877, 0.3578, 0.0501], ["Se", 0.6545, 0.0254, 0.9915], ["Se", 0.6536, 0.0241, 0.1081], ["Ba", 0.3408, 0.9456, 0.5039], ["Ba", 0.334, 0.1086, 0.6174], ["O", 0.1819, 0.0492, 0.5365], ["O", 0.8373, 0.0611, 0.6244], ["O", 0.5471, 0.5238, 0.3413], ["O", 0.1676, 0.859, 0.6423], ["O", 0.6134, 0.7277, 0.7923], ["O", 0.357, 0.7312, 0.6432], ["Zr", 0.0681, 0.6217, 0.2646], ["Ba", 0.2778, 0.8379, 0.3802], ["O", 0.4657, 0.876, 0.7401], ["O", 0.8342, 0.1996, 0.7104], ["O", 0.754, 0.6179, 0.8701], ["Ba", 0.6888, 0.3788, 0.5391], ["O", 0.176, 0.7013, 0.727], ["Ba", 0.29, 0.5402, 0.3467], ["O", 0.7667, 0.1858, 0.3659], ["O", 0.2328, 0.4424, 0.5284], ["O", 0.0822, 0.1506, 0.4614], ["Ba", 0.3806, 0.7684, 0.2076], ["Ba", 0.1391, 0.4056, 0.8689], ["O", 0.8729, 0.3497, 0.4959], ["Ba", 0.8836, 0.7355, 0.3549], ["O", 0.8503, 0.4894, 0.3892], ["O", 0.7087, 0.9977, 0.2507], ["Zr", 0.9979, 0.2071, 0.665], ["O", 0.4924, 0.0274, 0.6557], ["O", 0.4827, 0.4959, 0.6912], ["O", 0.6911, 0.8741, 0.8932], ["O", 0.2962, 0.0182, 0.7241], ["Ba", 0.1928, 0.9852, 0.2529], ["O", 0.8636, 0.9616, 0.5229], ["O", 0.3174, 0.6407, 0.8333], ["O", 0.0877, 0.8849, 0.4376], ["Ba", 0.077, 0.6276, 0.5994], ["Zr", 0.0252, 0.9574, 0.4928], ["O", 0.3965, 0.5301, 0.4417], ["Zr", 0.9534, 0.1958, 0.7721], ["Ba", 0.6154, 0.2468, 0.4236], ["O", 0.1642, 0.2053, 0.639], ["Zr", 0.5497, 0.5214, 0.4129], ["O", 0.4829, 0.8158, 0.3447], ["Ba", 0.004, 0.3242, 0.4269], ["O", 0.4918, 0.6335, 0.2232], ["O", 0.8067, 0.5023, 0.6152], ["Ba", 0.9501, 0.9054, 0.6053], ["Ba", 0.1598, 0.1002, 0.3808], ["O", 0.114, 0.9125, 0.8659], ["Zr", 0.4402, 0.3045, 0.3219], ["Ba", 0.9579, 0.1602, 0.2899], ["O", 0.0911, 0.1328, 0.2189], ["Zr", 0.3274, 0.8595, 0.6883], ["O", 0.3344, 0.3782, 0.8851], ["O", 0.5523, 0.496, 0.5903], ["Ba", 0.3261, 0.3013, 0.4941], ["Ba", 0.5609, 0.1521, 0.7438], ["O", 0.6096, 0.4599, 0.4719], ["Ba", 0.5163, 0.6039, 0.8801], ["O", 0.7006, 0.7152, 0.4226], ["Ba", 0.954, 0.4741, 0.7211], ["Ba", 0.3235, 0.4842, 0.6214], ["Ba", 0.0254, 0.8367, 0.7187], ["O", 0.6361, 0.3149, 0.3193], ["O", 0.7833, 0.0341, 0.7942], ["O", 0.9519, 0.9721, 0.3312], ["Zr", 0.2997, 0.6122, 0.4895], ["Ba", 0.9798, 0.6191, 0.4668], ["O", 0.1002, 0.7502, 0.3159], ["Ba", 0.5548, 0.9157, 0.5895], ["O", 0.009, 0.3641, 0.6261], ["O", 0.0164, 0.551, 0.8896], ["Ba", 0.7046, 0.9032, 0.7119], ["Ba", 0.6415, 0.75, 0.2847], ["Ba", 0.2597, 0.2272, 0.7308], ["O", 0.4729, 0.999, 0.432], ["Ba", 0.3161, 0.1796, 0.8577], ["Ba", 0.636, 0.9109, 0.4135], ["O", 0.5406, 0.2896, 0.8097], ["O", 0.947, 0.3545, 0.8021], ["O", 0.0262, 0.3914, 0.3428], ["O", 0.1007, 0.1878, 0.8097], ["O", 0.2584, 0.3056, 0.3181], ["O", 0.1128, 0.343, 0.7211], ["O", 0.1947, 0.6897, 0.5221], ["O", 0.2165, 0.5811, 0.2631], ["Ba", 0.6752, 0.698, 0.5158], ["Ba", 0.35, 0.6046, 0.7465], ["O", 0.1946, 0.6017, 0.4305], ["Ba", 0.54, 0.8877, 0.8268], ["O", 0.4802, 0.7697, 0.5095], ["O", 0.6556, 0.3782, 0.6939], ["Zr", 0.8409, 0.3752, 0.3366], ["Ba", 0.2953, 0.4018, 0.228], ["Ba", 0.7309, 0.2479, 0.6366], ["O", 0.4325, 0.0184, 0.2226], ["O", 0.4485, 0.3152, 0.2517], ["Ba", 0.7854, 0.4071, 0.8501], ["O", 0.9783, 0.0581, 0.7182], ["O", 0.1293, 0.7478, 0.2134], ["Ba", 0.8702, 0.8836, 0.8365], ["O", 0.7819, 0.724, 0.6688], ["O", 0.8313, 0.6747, 0.2609], ["O", 0.8882, 0.44, 0.2675], ["O", 0.4321, 0.3058, 0.401], ["O", 0.9361, 0.7671, 0.5265], ["Ba", 0.1383, 0.721, 0.8205], ["Zr", 0.6585, 0.5279, 0.6504], ["Ba", 0.9701, 0.2259, 0.5431], ["Ba", 0.5522, 0.056, 0.304], ["O", 0.5263, 0.1282, 0.5577], ["Ba", 0.648, 0.5324, 0.7685], ["Ba", 0.6841, 0.4313, 0.2278], ["O", 0.3464, 0.0935, 0.3278], ["O", 0.9037, 0.6284, 0.7761], ["H", 0.8856, 0.7359, 0.2365], ["H", 0.4541, 0.0789, 0.1966], ["H", 0.0442, 0.1023, 0.1896], ["H", 0.7112, 0.0153, 0.2177], ["H", 0.7138, 0.9277, 0.9211], ["H", 0.101, 0.8862, 0.8983], ["H", 0.0284, 0.5967, 0.9189], ["H", 0.7905, 0.6346, 0.9014]]}, "structure_after_r2scan": {"lattice_angstrom": [[11.424, 0.0, 0.0], [-5.712, 9.894, 0.0], [0.0, 0.0, 28.601]], "sites_fractional": [["W", 0.1543, 0.6961, 0.0525], ["Se", 0.8216, 0.3631, 0.9941], ["Se", 0.8215, 0.3633, 0.1113], ["W", 0.3217, 0.0301, 0.0525], ["Se", 0.9879, 0.6972, 0.9943], ["Se", 0.9885, 0.6957, 0.1117], ["W", 0.156, 0.1974, 0.0529], ["Se", 0.823, 0.863, 0.9945], ["Se", 0.8218, 0.8633, 0.1117], ["W", 0.3213, 0.5278, 0.053], ["Se", 0.9888, 0.1965, 0.9943], ["Se", 0.988, 0.1966, 0.1111], ["W", 0.4875, 0.8631, 0.0521], ["Se", 0.1558, 0.529, 0.9944], ["Se", 0.1548, 0.53, 0.1114], ["W", 0.4868, 0.3626, 0.053], ["Se", 0.1547, 0.0303, 0.9943], ["Se", 0.1558, 0.03, 0.1114], ["W", 0.6559, 0.6974, 0.0528], ["Se", 0.3214, 0.3624, 0.994], ["Se", 0.3217, 0.3623, 0.1116], ["W", 0.8214, 0.0291, 0.0527], ["Se", 0.4874, 0.695, 0.9944], ["Se", 0.489, 0.696, 0.1105], ["W", 0.6553, 0.1969, 0.0527], ["Se", 0.3206, 0.8629, 0.9937], ["Se", 0.3199, 0.863, 0.1104], ["W", 0.822, 0.5298, 0.0526], ["Se", 0.4884, 0.1972, 0.9941], ["Se", 0.4883, 0.1961, 0.1112], ["W", 0.9884, 0.8628, 0.0532], ["Se", 0.6536, 0.5291, 0.9945], ["Se", 0.655, 0.5303, 0.1109], ["W", 0.988, 0.3631, 0.0527], ["Se", 0.6551, 0.0304, 0.9943], ["Se", 0.6541, 0.0291, 0.1111], ["Ba", 0.3635, 0.9459, 0.5023], ["Ba", 0.3359, 0.1048, 0.6143], ["O", 0.1998, 0.0463, 0.5331], ["O", 0.8264, 0.0443, 0.6256], ["O", 0.5369, 0.5192, 0.3378], ["O", 0.1641, 0.8545, 0.6424], ["O", 0.6142, 0.7185, 0.7944], ["O", 0.3455, 0.7192, 0.6444], ["Zr", 0.0862, 0.6167, 0.2693], ["Ba", 0.2916, 0.8473, 0.3799], ["O", 0.457, 0.8637, 0.7404], ["O", 0.8279, 0.1878, 0.71], ["O", 0.7539, 0.6187, 0.878], ["Ba", 0.6936, 0.3753, 0.5364], ["O", 0.1651, 0.689, 0.726], ["Ba", 0.3032, 0.5489, 0.3478], ["O", 0.7856, 0.2105, 0.3584], ["O", 0.231, 0.438, 0.5264], ["O", 0.0895, 0.1508, 0.4619], ["Ba", 0.4016, 0.7754, 0.2132], ["Ba", 0.1311, 0.4017, 0.8677], ["O", 0.8718, 0.3436, 0.4851], ["Ba", 0.9009, 0.7563, 0.359], ["O", 0.8456, 0.5068, 0.3856], ["O", 0.7061, 0.9992, 0.2476], ["Zr", 0.9897, 0.1957, 0.663], ["O", 0.4848, 0.0178, 0.6575], ["O", 0.4744, 0.4862, 0.687], ["O", 0.6726, 0.8536, 0.8971], ["O", 0.2854, 0.0022, 0.7277], ["Ba", 0.2008, 0.9812, 0.2509], ["O", 0.8749, 0.9613, 0.5222], ["O", 0.3125, 0.6262, 0.8314], ["O", 0.0887, 0.8844, 0.4343], ["Ba", 0.0775, 0.6264, 0.5978], ["Zr", 0.0368, 0.957, 0.4923], ["O", 0.4059, 0.5326, 0.4417], ["Zr", 0.9509, 0.19, 0.7707], ["Ba", 0.6272, 0.2537, 0.4208], ["O", 0.1536, 0.1898, 0.6369], ["Zr", 0.5536, 0.5194, 0.4104], ["O", 0.4926, 0.8275, 0.3385], ["Ba", 0.0093, 0.3312, 0.4183], ["O", 0.5142, 0.6154, 0.2205], ["O", 0.8033, 0.4947, 0.613], ["Ba", 0.9464, 0.896, 0.6043], ["Ba", 0.1548, 0.1015, 0.3816], ["O", 0.1156, 0.9091, 0.8632], ["Zr", 0.4317, 0.2981, 0.3221], ["Ba", 0.9537, 0.1677, 0.2933], ["O", 0.0815, 0.1243, 0.2215], ["Zr", 0.3192, 0.8513, 0.6884], ["O", 0.3185, 0.3644, 0.8969], ["O", 0.5413, 0.4718, 0.5862], ["Ba", 0.3356, 0.3032, 0.4939], ["Ba", 0.55, 0.1428, 0.7433], ["O", 0.6179, 0.4611, 0.4688], ["Ba", 0.5097, 0.5899, 0.8783], ["O", 0.7017, 0.7151, 0.4183], ["Ba", 0.9453, 0.4621, 0.7183], ["Ba", 0.3116, 0.4699, 0.6186], ["Ba", 0.0174, 0.8274, 0.7179], ["O", 0.631, 0.3227, 0.3189], ["O", 0.7858, 0.0273, 0.7958], ["O", 0.9058, 0.9874, 0.3486], ["Zr", 0.3027, 0.6085, 0.4889], ["Ba", 0.9862, 0.6185, 0.4649], ["O", 0.1146, 0.7599, 0.3144], ["Ba", 0.5505, 0.8992, 0.5923], ["O", 0.0013, 0.35, 0.6231], ["O", 0.0151, 0.5491, 0.8894], ["Ba", 0.7037, 0.8998, 0.7114], ["Ba", 0.6473, 0.7633, 0.2872], ["Ba", 0.2537, 0.2171, 0.7272], ["O", 0.4958, 0.004, 0.429], ["Ba", 0.3, 0.1755, 0.8537], ["Ba", 0.6735, 0.9304, 0.4045], ["O", 0.5266, 0.2963, 0.807], ["O", 0.944, 0.3491, 0.8001], ["O", 0.0356, 0.4391, 0.3312], ["O", 0.1088, 0.1986, 0.8079], ["O", 0.2472, 0.2996, 0.3191], ["O", 0.1065, 0.3359, 0.7178], ["O", 0.1988, 0.6881, 0.5207], ["O", 0.242, 0.583, 0.2629], ["Ba", 0.6803, 0.7001, 0.5108], ["Ba", 0.3369, 0.591, 0.7421], ["O", 0.1997, 0.5991, 0.4287], ["Ba", 0.5355, 0.875, 0.8246], ["O", 0.4805, 0.7609, 0.513], ["O", 0.6407, 0.3618, 0.6897], ["Zr", 0.8388, 0.3986, 0.3318], ["Ba", 0.2882, 0.3921, 0.2296], ["Ba", 0.7228, 0.2338, 0.6341], ["O", 0.4342, 0.0193, 0.2182], ["O", 0.434, 0.2954, 0.2511], ["Ba", 0.7874, 0.4222, 0.8441], ["O", 0.9758, 0.0503, 0.7184], ["O", 0.1482, 0.7416, 0.2162], ["Ba", 0.8582, 0.8671, 0.8377], ["O", 0.7706, 0.7086, 0.6672], ["O", 0.8482, 0.7304, 0.2652], ["O", 0.8831, 0.477, 0.264], ["O", 0.4299, 0.3037, 0.3996], ["O", 0.9445, 0.7655, 0.5248], ["Ba", 0.141, 0.7173, 0.8164], ["Zr", 0.6491, 0.5129, 0.646], ["Ba", 0.9686, 0.2212, 0.5378], ["Ba", 0.5598, 0.0692, 0.3022], ["O", 0.5368, 0.1233, 0.5588], ["Ba", 0.6359, 0.525, 0.7607], ["Ba", 0.6694, 0.483, 0.2337], ["O", 0.3441, 0.0893, 0.3284], ["O", 0.8938, 0.6139, 0.7782], ["H", 0.921, 0.7393, 0.2452], ["H", 0.469, 0.1126, 0.2097], ["H", 0.0109, 0.0719, 0.1992], ["H", 0.7209, 0.0257, 0.2152], ["H", 0.6965, 0.9258, 0.9191], ["H", 0.0987, 0.8736, 0.8947], ["H", 0.0304, 0.6048, 0.9166], ["H", 0.7979, 0.6371, 0.9081]]}, "definitions": "The barrier for holes is the channel's valence edge less the insulator's, and that for electrons is the insulator's conduction edge less the channel's. By our own rule, the glass's valence edge passes over one filled level for every 20 anions, which in oxides usually puts it 0.2 to 0.7 eV under the highest, and with nitrogen can put it further. Its conduction edge passes over up to as many empty levels that are spread over fewer than ten atoms.", "run_times": ["r²SCAN and HSE06 on the channel in our DFT code, 2 runs (3 to 12 atoms): 24 to 45 s each on 16 vCPUs (AMD EPYC, Intel Xeon).", "melt, quench and vibrations of the glass with PET-MAD, 6 runs (88 atoms): 732 to 1,873 s each on 4 vCPUs (AMD EPYC, Intel Xeon).", "r²SCAN relaxation of the glass in our DFT code, 6 runs (88 atoms): 224 to 3,549 s each on 16 vCPUs (AMD EPYC, Intel Xeon).", "levels of the glass in our DFT code, once with HSE06 and twice with dielectric-dependent PBE0, 6 runs (88 atoms): 292 to 3,812 s each on 16 vCPUs (AMD EPYC, Intel Xeon).", "melt and quench of the film with PET-MAD, 16 runs (122 atoms): 1,256 to 3,727 s each on 4 vCPUs (AMD EPYC).", "relaxation of the sheet on the film with PET-MAD and D3, 16 runs (158 atoms): 261 to 761 s each on 4 vCPUs (AMD EPYC, Intel Xeon).", "r²SCAN+rVV10 relaxation of the stack in our DFT code, 16 runs (158 atoms): 106 to 368 s each on 16 vCPUs (AMD EPYC, Intel Xeon)."]}